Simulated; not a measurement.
{"formula": "Ag7NbS6", "space_group": "Pc", "property": "effective masses", "method": {"name": "r²SCAN without spin–orbit coupling or phonons, as the bare bands' conductivity masses, averaged over each edge's carriers at 300 K", "program": "The DFT code and BoltzTraP2 26.3.1", "known_error": "In our tests against HSE06 with spin–orbit coupling, r²SCAN's mean masses were 8% off for the electrons of 12 semiconductors and 13% off for the holes of nine, which were mostly too light."}, "notes": ["A carrier's mass is the harmonic mean over directions.", "The distance to the next band is the least at one k-point, among the states within 0.1 eV of the edge.", "The remaining notes are on the crystal's structure and ground state.", "r²SCAN puts Cu's and Ag's filled d levels too high, so such a compound's gap is typically 0.6 to 1.1 eV too narrow, and can close."], "caution": "The crystal's structure or ground state is in some doubt; see the notes after the results.", "values": {"electron_mass_mₑ": 0.31, "electron_masses_by_direction_mₑ": {"along b": 0.29, "at 11° from [10−1]": 0.31, "at 24° from the normal to the ab plane": 0.33}, "electron_density_of_states_mass_mₑ": 0.3, "effective_density_of_conduction_states_at_300_K_per_cm3": 4.1e+18, "conduction_bottom_at": "Γ", "distance_to_the_next_conduction_band_eV": 0.42, "hole_mass_mₑ": 2.8, "hole_masses_by_direction_mₑ": {"at 6° from [10−1]": 2.2, "at 25° from the normal to the bc plane": 2.7, "along b": 3.8}, "hole_density_of_states_mass_mₑ": 3.2, "effective_density_of_valence_states_at_300_K_per_cm3": 1.4e+20, "valence_top_at": "Γ", "distance_to_the_next_valence_band_eV": 0.0}, "structure": {"cell": {"a": 7.598, "b": 7.315, "c": 13.208, "beta": 125.82}, "sites": [["Ag", "2a", 0, 0.0079, 0], ["Ag", "2a", 0.1468, 0.417, 0.7854], ["Ag", "2a", 0.3162, 0.4511, 0.6336], ["Ag", "2a", 0.4024, 0.16, 0.2181], ["Ag", "2a", 0.416, 0.0613, 0.9904], ["Ag", "2a", 0.6742, 0.1464, 0.7293], ["Ag", "2a", 0.7911, 0.3722, 0.9389], ["Nb", "2a", 0.6815, 0.2569, 0.5015], ["S", "2a", 0.1736, 0.2915, -0.0099], ["S", "2a", 0.3077, 0.2479, 0.3751], ["S", "2a", 0.4223, 0.2085, 0.782], ["S", "2a", 0.808, 0.2722, 0.3776], ["S", "2a", 0.765, 0.4846, 0.118], ["S", "2a", 0.8312, 0.0017, 0.6318]], "relaxed_in": "r²SCAN", "starting_structure": "a calculated one from the Materials Project"}, "ground_state": {"method": "r²SCAN", "program": "dft", "energy_above_hull_meV_per_atom": 29, "magnetic_order": "none"}, "notes_on_the_results": {"notes": ["The remaining notes are on the crystal's structure and ground state.", "The crystal's relaxation moved far from the starting structure."]}, "run_times": {"this_property": ["r²SCAN single point with band energies, 6 runs (28 atoms, 18 k-points): from 33 s (bands at 33 k-points) to 3.0 min (bands at 320 k-points) on 16 vCPUs (AMD EPYC), summing to 13 min.", "BoltzTraP2, band interpolation and Boltzmann transport (28 atoms, 7 bands, 589 irreducible k-points): 11 s on 4 vCPUs (AMD EPYC).", "Together these used 3.4 vCPU-hours."]}}